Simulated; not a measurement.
{"formula": "Ca2IrPd3Sb4", "space_group": "P-4m2", "property": "electric field gradients and quadrupole couplings", "method": {"name": "r²SCAN", "program": "our DFT code", "known_error": "These runs use's own PAW data, which differ from the ground state's."}, "notes": ["The gradients are for atoms at rest. Vzz is the tensor's principal value of largest size. A coupling is the size of eQVzz/h, for the isotope's tabulated quadrupole moment Q (Stone, IAEA, INDC(NDS)-0833, 2021). A site's number counts its element's sites in the structure's order.", "Spin–orbit coupling is left out, which can move the gradients at and beside Ir and Sb. In our tests it moved some heavy elements' by next to nothing, and Bi's in Bi₂Se₃ by over half."], "values": {"sites": {"Ca": {"Vzz_1e21_V_per_m2": -0.44, "asymmetry": 0.24, "isotope": "43Ca", "quadrupole_coupling_size_MHz": 0.434, "highest_NQR_line_MHz": 0.092}, "Ir": {"Vzz_1e21_V_per_m2": -8.37, "asymmetry": 0.0, "Vzz_axis": "along c", "isotope": "191Ir", "quadrupole_coupling_size_MHz": 165, "highest_NQR_line_MHz": 82.6}, "Pd1": {"Vzz_1e21_V_per_m2": 4.1, "asymmetry": 0.0, "isotope": "105Pd", "quadrupole_coupling_size_MHz": 65.4, "highest_NQR_line_MHz": 19.6}, "Pd2": {"Vzz_1e21_V_per_m2": -1.86, "asymmetry": 0.14, "isotope": "105Pd", "quadrupole_coupling_size_MHz": 29.7, "highest_NQR_line_MHz": 8.86}, "Sb1": {"Vzz_1e21_V_per_m2": -17.7, "asymmetry": 0.0, "isotope": "121Sb", "quadrupole_coupling_size_MHz": 233, "highest_NQR_line_MHz": 69.9}, "Sb2": {"Vzz_1e21_V_per_m2": -18.7, "asymmetry": 0.0, "isotope": "121Sb", "quadrupole_coupling_size_MHz": 246, "highest_NQR_line_MHz": 73.8}, "Sb3": {"Vzz_1e21_V_per_m2": 4.85, "asymmetry": 0.29, "isotope": "121Sb", "quadrupole_coupling_size_MHz": 63.6, "highest_NQR_line_MHz": 18.8}}}, "structure": {"cell": {"a": 4.526, "c": 10.902}, "sites": [["Ca", "2g", 0, 0.5, 0.2355], ["Ir", "1a", 0, 0, 0], ["Pd", "1b", 0.5, 0.5, 0], ["Pd", "2g", 0, 0.5, 0.6365], ["Sb", "1c", 0.5, 0.5, 0.5], ["Sb", "1d", 0, 0, 0.5], ["Sb", "2g", 0, 0.5, 0.8729]], "relaxed_in": "r²SCAN", "starting_structure": "a calculated one from the Alexandria database"}, "ground_state": {"method": "r²SCAN", "program": "our DFT code", "energy_above_hull_meV_per_atom": 109, "magnetic_order": "none"}, "notes_on_the_results": {"notes": ["By Löwdin's projections in our DFT code, Ir's d orbitals hold 8.27 electrons, and dxy + dx²−y² − (dxz + dyz)/2 − dz² is −0.12, with z along the axis of Vzz. These counts move charge from anions to cations, so they compare only between sites with like neighbours, and to about 0.03 electron. A positive imbalance makes Vzz more positive, but uneven p orbitals, which aren't counted, often outweigh it.", "The gradient at Pd1 and Pd2 is what is left of large parts that cancel. In our repeats of gradients over 0.3 × 10²¹ V/m² that passed our other checks, our DFT code's and VASP's sizes differed by over a quarter at 3 of 36 sites of Pd.", "The gradient at Ir is less sure than the known error says.", "At Ca, Pd1, Pd2, Sb1, Sb2 and Sb3, a coarser mesh of k-points may change the gradient by up to a quarter, or by 0.04 × 10²¹ V/m² where it is small."]}, "run_times": {"this_property": ["Our DFT code, r²SCAN single point with electric field gradients (10 atoms, 1,690 k-points): 67 s on 4 vCPUs (Intel Xeon).", "Our DFT code, r²SCAN single point with electric field gradients on a coarser k-mesh as a check (10 atoms, 784 k-points): 1.7 min on 4 vCPUs (Intel Xeon).", "Our DFT code, r²SCAN single point (10 atoms, 384 k-points): 58 s on 4 vCPUs (Intel Xeon).", "Together these used 15 vCPU-minutes."]}}